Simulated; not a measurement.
{"formula": "CsLiPm2S4", "space_group": "Cmcm", "property": "effective masses", "method": {"name": "r²SCAN+rVV10 without spin–orbit coupling or phonons, as the bare bands' conductivity masses, averaged over each edge's carriers at 300 K", "program": "Our DFT code and BoltzTraP2 26.3.1", "known_error": "We have no test with 4f electrons in the core, and in our tests against HSE06 with spin–orbit coupling, r²SCAN's mean masses were 8% off for the electrons of 12 semiconductors and 13% off for the holes of nine, which were mostly too light."}, "notes": ["A carrier's mass is the harmonic mean over directions.", "The distance to the next band is the least at one k-point, among the states within 0.1 eV of the edge.", "Real 4f levels, which are left out, can lie within the gap, and then take the place of a band edge.", "Coordinates of k are in the reciprocal axes of the conventional cell.", "The remaining notes are on the crystal's structure and ground state.", "Pm is calculated as trivalent, with its 4f electrons held in the core, so their moment and levels are left out. Its PAW file is pslibrary's, regenerated with an added f projector that was set by agreement with VASP.", "The gap in r²SCAN+rVV10 is usually too narrow, but the 4f levels that are left out, above all Pr's and Tb's, can really lie inside a wide gap, and make the real one narrower still."], "structure": {"cell": {"a": 4.149, "b": 14.063, "c": 14.291}, "sites": [["Cs", "4c", 0, 0.1045, 0.25], ["Li", "4c", 0, 0.8268, 0.25], ["Pm", "8f", 0, 0.3659, 0.0593], ["S", "4a", 0, 0, 0], ["S", "4c", 0, 0.4112, 0.25], ["S", "8f", 0, 0.2583, 0.6054]], "relaxed_in": "r²SCAN+rVV10", "starting_structure": "a calculated one from the Alexandria database"}, "values": {"electron_mass_mₑ": 0.58, "electron_masses_by_direction_mₑ": {"along a": 0.29, "along b": 0.85, "along c": 1.6}, "electron_density_of_states_mass_mₑ": 0.71, "effective_density_of_conduction_states_at_300_K_per_cm3": 1.5e+19, "conduction_bottom_at": "zone-boundary point k = (0, 1, 0)", "distance_to_the_next_conduction_band_eV": 0.03, "hole_mass_mₑ": 1.6, "hole_masses_by_direction_mₑ": {"along c": 0.86, "along a": 2.1, "along b": 4.5}, "hole_density_of_states_mass_mₑ": 3.2, "effective_density_of_valence_states_at_300_K_per_cm3": 1.5e+20, "valence_top_at": "near k = (0, 1, 0.39)", "distance_to_the_next_valence_band_eV": 0.0}, "ground_state": {"method": "r²SCAN+rVV10", "program": "our DFT code", "energy_above_hull_meV_per_atom": 0, "magnetic_order_without_4f_moments": "none"}, "run_times": {"this_property": ["Our DFT code, r²SCAN+rVV10 single point with band energies, 6 runs (16 atoms, 24 k-points): from 9 s (bands at 40 k-points) to 37 s (bands at 320 k-points) on 16 vCPUs, summing to 1.9 min.", "Our DFT code, r²SCAN+rVV10 single point with band energies (16 atoms, 24 k-points, bands at 1 k-point): 12 s on 4 vCPUs (Intel Xeon).", "BoltzTraP2, band interpolation and Boltzmann transport (16 atoms, 8 bands, 649 irreducible k-points): 19 s on 4 vCPUs (AMD EPYC).", "Together these used 32 vCPU-minutes."]}}